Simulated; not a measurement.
{"formula": "RbEuAsS3", "space_group": "P2_1/c", "property": "Mössbauer parameters", "of": {"nucleus": "151Eu"}, "method": {"name": "r²SCAN+rVV10", "program": "dft", "known_error": "In our tests its isomer shifts missed 26 measured ones by 1.3 mm/s on average, of a range of 14."}, "notes": ["The parameters are for atoms at rest. Velocities are for the γ ray of 21.54 keV. The coupling is eQVzz, for the ground level's tabulated quadrupole moment Q of +903 mb (Stone, IAEA, INDC(NDS)-0833, 2021).", "The isomer shift is against EuF₃, from the density at the nucleus by a straight line that is fitted to the measured shifts of 26 sites. It spreads the shifts of Eu(II) about half as widely again as they are measured. For Eu(III) it has held only in oxides and a fluoride. Beside Cl and Br, r²SCAN left that ion partly divalent, and its shift 4 mm/s too low. We haven't compared this nucleus's calculated couplings with measured ones.", "Spin–orbit coupling is left out, which can move the gradients at and beside Eu. In our tests it moved some heavy elements' by next to nothing, and Bi's in Bi₂Se₃ by over half.", "The gradients are those of the magnetic state, whose order, uneven filling of the orbitals or slight distortion can give a site a gradient or an asymmetry that the structure's symmetry forbids.", "The remaining notes are on the crystal's structure and ground state.", "r²SCAN can make the volume of a compound of divalent Eu 5% too small.", "r²SCAN puts europium's filled 4f states too high, so the real gap may be much wider than r²SCAN's.", "r²SCAN+rVV10 can choose the wrong magnetic order, or give one to a crystal that really has none."], "caution": "The crystal's structure or ground state is in some doubt; see the notes after the results.", "values": {"sites": {"Eu": {"isomer_shift_mm_per_s": -12.1, "quadrupole_coupling_mm_per_s": 10.81, "Vzz_1e21_V_per_m2": 8.6, "asymmetry": 0.7, "Vzz_axis": "at 89° to its shortest bond (to S)"}}}, "structure": {"cell": {"a": 9.066, "b": 8.265, "c": 8.678, "beta": 105.01}, "sites": [["Rb", "4e", 0.0928, 0.0725, 0.2245], ["Eu", "4e", 0.4352, 0.7175, 0.467], ["As", "4e", 0.2742, 0.0499, 0.6455], ["S", "4e", 0.166, 0.6907, 0.072], ["S", "4e", 0.2521, 0.0859, 0.8946], ["S", "4e", 0.4708, 0.0181, 0.2821]], "relaxed_in": "r²SCAN+rVV10", "starting_structure": "a measured one from the Crystallography Open Database"}, "ground_state": {"method": "r²SCAN+rVV10", "program": "dft", "energy_above_hull_meV_per_atom": 12, "magnetic_order": "ferromagnetic", "kind_of_order_is_decided_in_this_method": false}, "notes_on_the_results": {"notes": ["No hyperfine field is given, since in our tests at Eu and Gd its contact part was 3 to 8 times the whole measured field.", "The remaining notes are on the crystal's structure and ground state.", "The magnetic order is undecided, since the lowest states are too close to rank with confidence."]}, "run_times": {"this_property": ["r²SCAN+rVV10 single point with electric field gradients (24 atoms, 72 k-points, spin-polarised): 87 s on 16 vCPUs (AMD EPYC)."]}}